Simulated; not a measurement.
{"fragment": "TiBr4", "formula": "TiBr4", "covered_by": "C2H5*, 9 in the cell, or 6.6 a nm²", "face": "γ-TiAl(110)", "about": "Part of a network of reactions for the thermal atomic layer deposition of TiAl on itself. The slab was cut from the crystal at rev-vdW-DF2's lattice (a = 2.808, c = 4.064 Å), and is 8.4 Å thick, with its lowest 57% of atoms held and Al outermost. Its indices are those of the usual four-atom cell, whose a is √2 times that one. In rev-vdW-DF2 it had the lowest surface energy, by only 1 to 3%, of 8 endings of 5 low-index faces that aren't polar, each in its smallest cell, at chemical potentials midway between those of the film's equilibria with its two neighbouring solids. In rev-vdW-DF2's tests of this slab with Cl, CO and an adatom, a finer k-mesh than the energies' moved an energy of adsorption by up to 0.02 eV (1.3%), a wider cell (where the site was the same) by 0.02 eV (1.4%), and more held layers by 0.09 eV (6.0%), where the percentages are of those energies' mean size. The film is taken to be this form of the crystal, though it may grow in another, or be amorphous. The clean slab has no moment in rev-vdW-DF2, but r²SCAN+rVV10 has a magnetic state that is 5 meV an atom lower, which isn't used.", "method": "Plane-wave PAW DFT in our DFT code. rev-vdW-DF2 made the structures and vibrations, from starts that learned potentials proposed, and r²SCAN+rVV10, optB88-vdW and RPBE are single points on those structures. optB88-vdW is close kin to rev-vdW-DF2, so their agreement shows little. RPBE has no dispersion, so it binds large fragments too weakly, to the slab and to each other. A star marks what is adsorbed. Energies are electronic, with no zero-point energy unless they say so. PET-MAD ran with D3 dispersion. The slab is Al48Ti36, with its lowest 48 atoms held, in a cell of 1.37 nm² by 30 Å, with a dipole correction. Its k-mesh is 2×2 shifted for structures and 3×3 for energies, which are extrapolated from a Gaussian smearing of 0.2 eV. Each energy had a search for lower electronic states. rev-vdW-DF2's also tested for a magnet, and the other methods have spin only where it found one. In a bond or a structure the slab's atoms are marked (s) and the layer's (l), and z is from the slab's highest atom under the layer alone. Atoms count as bonded within 1.22 times the sum of their covalent radii plus 0.1 Å, and hollows of different stacking aren't told apart. Wavenumbers are with the slab held still, so by the reduced mass the stretch of a bond to one of its atoms is too low, by up to about half where that atom is much the lighter. The layer is held still too, so the stretch of a heavy atom's bond to one of its light atoms can be several times too low. The layer's copies are spectators, and whatever the equation names is added to them. Every structure has that same count, which stay whole on the slab but are arranged anew, and its energy is taken against the layer alone, as its own search arranged it, which needn't be the lowest way. What is added can squeeze the spectators into the rest of a small cell, which can cost more than on a wide face at this coverage. Only a metal atom that is added, bare or in a complex, may bond to spectators, and not if one of its ligands is their like. Any other bond to one counts as another species, and so as another step. Whether such a layer would form, or last at a process's temperature, isn't tested here.", "the_layer_alone_in_rev-vdW-DF2": {"copies_by_their_bonds": {"C to 1 Al": 7, "C to 1 Al and 2 Ti; H to 1 Ti (×2)": 2}, "it_rebuilds_the_face": "It moves atoms of the slab by up to about 1.4 Å."}, "known_errors": ["Against 9 binding energies of H, O and small molecules on Ru, Rh and Ir, derived from measurements, the mean absolute error was 0.33 eV (29% of the mean size) in rev-vdW-DF2, 0.49 (43%) in r²SCAN+rVV10, 0.33 (29%) in optB88-vdW and 0.29 (25%) in RPBE. In rev-vdW-DF2, all of them were too strong. RPBE's error is mostly that of NH₃ and two alkanes, which it binds too weakly or not at all. In rev-vdW-DF2, 7 differences between them of over 0.2 eV (0.61 on average) were 25% off, and 100% had the right sign. So rev-vdW-DF2 missed our pass mark (0.2 eV and 25%, with differences under 50% off and 85% right in sign). Trends between faces are barely tested. No measured case had a halogen, a precursor or a large ligand, or was on Mo or a compound.", "In all 26 whole reactions that were checked against tabulated enthalpies (of metal halides, carbonyls and RuO₄), all four methods put the way from the gaseous precursor to the film too far uphill, by a mean 1.6 to 1.9 eV a molecule (47% to 57% of the mean size). Their spread doesn't show this error, and how it's shared among the steps is unknown.", "That check is of clean faces. Among spectators only two values were checked, water's binding among O on Ru and CO's barrier to burning among O on Rh (with 0.44 of a layer, against the measured 0.5), and the mean absolute error was 0.18 eV (20% of the mean size) in rev-vdW-DF2, 0.33 (37%) in r²SCAN+rVV10, 0.18 (21%) in optB88-vdW and 0.27 (30%) in RPBE. These are too few for a pass.", "A lower arrangement may exist. A fragment that is no step's reactant has seldom had such a start.", "Of 161 random states and tops on covered faces, a search twice as long from another seed found one lower by over 0.1 eV for 29 (18%), by 1.12 eV at most, and only a higher one for 25. It found one for 1 of the 2 that had none.", "In 14 random cases with no spin in the narrower cells, VASP's r²SCAN+rVV10 gave the saddles' heights over their two ends within 0.008 eV of this program's on average (1.0% of their mean size), and 0.04 eV at worst."], "search": "The learned potential PET-MAD relaxed 112 starts, and then 240 changes to the lowest. The starts brought the free molecule down onto the layer or into a hole in it, or took its poses from the clean face, so a lower form may lie behind a barrier. Some were set aside, as one of the slab's atoms left its site (18 starts); two spectators came within bonding distance (7 starts); a spectator rose out of contact with the slab (1 start). Another learned potential relaxed the lowest again. DFT relaxed 5 of the proposed structures.", "reaction": "TiBr4(g) → TiBr4*", "its_energy_eV": {"covered": {"rev-vdW-DF2": -0.59, "r²SCAN+rVV10": -0.63, "optB88-vdW": -0.79, "RPBE": 0.23, "range": "1.02 eV, 182% of their mean size (0.20 eV without RPBE)", "signs": "differ, but only by RPBE's"}, "clean": {"rev-vdW-DF2": -2.39, "r²SCAN+rVV10": -2.56, "optB88-vdW": -2.42, "RPBE": -1.18}}, "rise_from_the_clean_face_eV": {"rev-vdW-DF2": 1.8, "r²SCAN+rVV10": 1.92, "optB88-vdW": 1.63, "RPBE": 1.41, "range": "0.51 eV, 30% of their mean size (0.29 eV without RPBE)", "signs": "agree"}, "in_rev-vdW-DF2": {"bonded": "it lies clear of the slab", "bonded_on_the_clean_face": "Ti to 4 Al and 1 Ti; Br to 1 Al (×4)", "bonds_to_the_slab_Å": "none, and the nearest contact is 5.40 Å", "own_bonds_Å": {"Ti1–Br2": 2.35, "Ti1–Br3": 2.34, "Ti1–Br4": 2.35, "Ti1–Br5": 2.35}, "bader_charge_e": -0.17, "bader_charges_e": {"Ti1": 1.72, "Br2": -0.48, "Br3": -0.46, "Br4": -0.47, "Br5": -0.48}, "work_function_eV": {"the_layer_alone": 4.17, "with_it": 4.76}, "moment_of_the_cell_μB": 0.21, "wavenumbers_cm-1": "15 19 21 24 26 29 65 68 83 85 85 207 360 363 378", "to_the_nearest_spectators_Å": ["Br2–H(l) 3.06", "Br5–H(l) 3.08", "Br2–H(l) 3.11"], "structure_Å": "Ti1 0.00 0.00 5.54; Br2 -0.62 2.01 4.48; Br3 0.38 0.37 7.81; Br4 -1.73 -1.57 5.24; Br5 1.96 -0.79 4.51; H(l) -0.44 3.54 1.85; H(l) 1.76 0.49 1.71; H(l) -2.63 3.07 2.36"}, "notes": ["TiBr4* is bound differently on the clean face (Ti to 4 Al and 1 Ti; Br to 1 Al (×4)), so the two faces' values are of unlike states."], "doubts": ["Some of these results are doubtful; see the notes after them."], "notes_on_the_results": {"doubts": ["TiBr4*, with the layer, moves an atom of the slab by about 1.39 Å, so it doesn't simply lie on the face as that was cut.", "TiBr4* has a moment, but r²SCAN+rVV10 would make the whole slab a magnet. So that method ran without spin, and its energy includes rev-vdW-DF2's change with spin, of -0.01 eV.", "TiBr4* has a moment in RPBE that differs from rev-vdW-DF2's by over 2 μB, so that energy may include the slab's own magnetism.", "TiBr4* had the program's warning on its electronic state: unconfirmed state."]}, "run_times": ["a search for a fragment's layers with the learned potential PET-MAD (182 atoms): 8,131 s on 16 vCPUs (AMD EPYC).", "anneals by molecular dynamics, and relaxations with a learned potential, and not DFT (147 atoms): 135 s on one shared H100.", "relaxations with a learned potential, and not DFT, 2 runs (147 to 152 atoms): 2 s each on one shared H100.", "rev-vdW-DF2 relaxation of a slab in our DFT code, 9 runs (147 to 152 atoms): 289 to 1,711 s each on 16 vCPUs (AMD EPYC, Intel Xeon).", "rev-vdW-DF2 single point on a slab in our DFT code, with a search for lower electronic states, 4 runs (147 to 152 atoms): 71 to 575 s each on 16 vCPUs (AMD EPYC, Intel Xeon).", "a search for a fragment's poses with the learned potential PET-MAD (89 atoms): 1,091 s on 16 vCPUs (AMD EPYC).", "a search for a fragment's poses among spectators with the learned potential PET-MAD (152 atoms): 3,336 s on 16 vCPUs (Intel Xeon).", "r²SCAN+rVV10 single point on a slab in our DFT code, with a search for lower electronic states, 2 runs (147 to 152 atoms): 319 to 363 s each on 16 vCPUs (AMD EPYC, Intel Xeon).", "optB88-vdW single point on a slab in our DFT code, with a search for lower electronic states (147 atoms): 160 s on 16 vCPUs (Intel Xeon).", "RPBE single point on a slab in our DFT code, with a search for lower electronic states (147 atoms): 67 s on 16 vCPUs (Intel Xeon).", "rev-vdW-DF2 single point on a slab in our DFT code, with a search for lower electronic states (152 atoms): 308 s on 32 vCPUs (AMD EPYC).", "rev-vdW-DF2 force constants of an adsorbate by finite differences in our DFT code (152 atoms): 831 s on 16 vCPUs (AMD EPYC).", "optB88-vdW single point on a slab in our DFT code, with a search for lower electronic states (152 atoms): 224 s on 32 vCPUs (AMD EPYC).", "RPBE single point on a slab in our DFT code, with a search for lower electronic states (152 atoms): 1,019 s on 32 vCPUs (AMD EPYC)."]}